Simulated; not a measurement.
{"formula": "Rb2KHoF6", "space_group": "Fm-3m", "property": "Seebeck coefficient against doping and temperature", "of": {"carriers": "electrons"}, "method": {"name": "Boltzmann equation at a constant relaxation time, on HSE06's bands without spin–orbit coupling, as our own script fitted them to its levels and r²SCAN's", "program": "Our DFT code and BoltzTraP2 26.3.1", "known_error": "In our only tests with gaps over 1 eV in r²SCAN, on three oxides and TiCoSb, whose gaps reach 2.2 eV, it fell short of all 14 measured coefficients, typically by a third. Those tests were with spin–orbit coupling."}, "notes": ["BoltzTraP2 interpolated the bands from 59 k-points that symmetry leaves distinct, and misses further points near the edges by about 2 meV.", "Each mass is that of one parabolic band with as many electrons and the same conductivity or Seebeck coefficient.", "While one sign of carrier conducts, the coefficient depends on how the relaxation time changes with energy, and not on its length. The second set of values has scattering in proportion to the density of states, which in doped crystals missed measurements by more, nearly always falling short, and sometimes had the wrong sign.", "The highest power factor is sought among the dopings of 10¹⁷ to 10²¹ per cm³ that give the coefficient the carriers' own sign, and leave the Fermi level within 0.5 eV of the gap.", "Doping only moves the Fermi level in the static crystal's bands, which is crude at 10²¹ per cm³. Phonon drag and polarons are left out, and whether the crystal can be so doped or so heated isn't calculated.", "The remaining notes are on the crystal's structure and ground state.", "Ho is calculated as trivalent, with its 4f electrons held in the core, so their moment and levels are left out. Its PAW file is pslibrary's, regenerated with an added f projector that was set by agreement with VASP.", "The gap in r²SCAN is usually too narrow, but the 4f levels that are left out, above all Pr's and Tb's, can really lie inside a wide gap, and make the real one narrower still."], "caution": "Some of these results are doubtful; see the notes after them.", "values": {"net_doping_per_cm3": [1e+18, 1e+19, 1e+20, 1e+21], "seebeck_coefficient_microvolt_per_K": {"300 K": [-412, -220, -72, null], "600 K": [-501, -305, -129, null], "900 K": [-554, -357, -172, null]}, "seebeck_coefficient_with_scattering_by_density_of_states_microvolt_per_K": {"300 K": [-363, -178, -48, null], "600 K": [-454, -260, -94, null], "900 K": [-506, -310, -131, null]}, "conductivity_over_relaxation_time_1e18_per_ohm_m_s": {"300 K": [0.053, 0.53, 5.2, null], "600 K": [0.052, 0.52, 5.1, null], "900 K": [0.051, 0.51, 5.0, null]}, "fermi_level_above_the_conduction_band_bottom_eV": {"300 K": [-0.06, 0.01, 0.14, null], "600 K": [-0.17, -0.05, 0.13, null], "900 K": [-0.31, -0.12, 0.1, null]}, "conductivity_mass_in_electron_masses": {"300 K": [0.53, 0.54, 0.55, null], "600 K": [0.54, 0.54, 0.55, null], "900 K": [0.55, 0.55, 0.56, null]}, "seebeck_mass_in_electron_masses": {"300 K": [0.53, 0.53, 0.53, null], "600 K": [0.53, 0.53, 0.53, null], "900 K": [0.53, 0.53, 0.54, null]}, "highest_power_factor_over_relaxation_time_1e10_W_per_m_K2_s": {"300 K": 3.1, "600 K": 8.5, "900 K": 15}, "doping_at_that_power_factor_per_cm3": {"300 K": 3e+19, "600 K": 1e+20, "900 K": 2e+20}, "seebeck_coefficient_at_that_power_factor_microvolt_per_K": {"300 K": -131, "600 K": -132, "900 K": -132}, "gap_of_these_bands_eV": 8.25}, "structure": {"cell": {"a": 9.293}, "sites": [["Rb", "8c", 0.25, 0.25, 0.25], ["K", "4a", 0, 0, 0], ["Ho", "4b", 0.5, 0.5, 0.5], ["F", "24e", 0.2694, 0, 0]], "relaxed_in": "r²SCAN", "starting_structure": "a calculated one from the Open Quantum Materials Database"}, "ground_state": {"method": "r²SCAN", "program": "our DFT code", "energy_above_hull_meV_per_atom": 29, "magnetic_order_without_4f_moments": "none"}, "notes_on_the_results": {"notes": ["The bands are r²SCAN's, corrected by a fit to HSE06's own levels at 52 k-points. Near the edges the fit misses a point that is left out of it by about 2 meV, on average.", "The bands have a gap of 8.25 eV, against a gap of 7.02 eV in r²SCAN. The 4f electrons of Ho are held in the core. That leaves out their moments, which would scatter the carriers, and their levels, which may lie in the gap and trap them.", "Within 0.3 eV of their bottom, the conduction bands have minima at Γ (one valley).", "These bands leave out spin–orbit coupling, which our DFT code can't give with the PAW files that we made to hold 4f in the core. It would change the coefficient wherever it splits or moves a band's edge. In VASP's r²SCAN, the bands have a gap of 6.97 eV with it, and a gap of 7.02 eV without.", "A null Seebeck coefficient at one doping is where the Fermi level would lie over 0.5 eV beyond the gap, which wasn't calculated.", "The remaining notes are on the crystal's structure and ground state.", "The crystal lies 29 meV per atom above another structure of this formula, one built by analogy with a form of Rb₂KYF₆, in space group P2_1/c."]}, "run_times": {"this_property": ["Our DFT code, r²SCAN single point with band energies, 5 runs (10 atoms, 4×4×4 k-mesh): from 6 s (bands at 7 k-points) to 15 s (bands at 59 k-points) on 4 vCPUs (Intel Xeon), summing to 49 s.", "Gaussian-process model of a hybrid's correction to the bands, 3 runs: 1 to 2 s each on 4 vCPUs (AMD EPYC), summing to 5 s.", "Our DFT code, HSE06 single point with band energies, 2 runs (10 atoms, 3×3×3 k-mesh, light settings): 85 s (bands at 20 k-points) and 2.0 min (bands at 28 k-points) on 16 vCPUs (Intel Xeon).", "BoltzTraP2, band interpolation and Boltzmann transport (10 atoms, 16 bands, 59 irreducible k-points): 7 s on 4 vCPUs (AMD EPYC).", "BoltzTraP2, band interpolation and search for valleys (10 atoms, 16 bands, 59 irreducible k-points): 4 s on 4 vCPUs (AMD EPYC).", "Together these used 60 vCPU-minutes."]}}